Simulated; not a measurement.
{"formula": "ReC2O2I2", "space_group": "R-3", "property": "effective masses", "method": {"name": "r²SCAN+rVV10 without spin–orbit coupling or phonons, as the bare bands' conductivity masses, averaged over each edge's carriers at 300 K", "program": "The DFT code and BoltzTraP2 26.3.1"}, "notes": ["A carrier's mass is the harmonic mean over directions.", "The distance to the next band is the least at one k-point, among the states within 0.1 eV of the edge.", "The masses are averaged over magnetic domains.", "Spin–orbit coupling on its heavy atoms can change the masses markedly.", "The moments are held in their order, which a real crystal may have lost at 300 K. Another order, even of nearly the same energy, can halve or double a heavy mass.", "Values are capped at 50 mₑ. A heavier mass is only rough, and the interpolation's noise can make it far too light.", "The remaining notes are on the crystal's structure and ground state.", "Without a U, the gap in r²SCAN+rVV10 of a compound with moments on an open d shell can be several times too narrow.", "With spin–orbit coupling a gap in r²SCAN+rVV10 is usually too narrow, so it needn't be nearer the real one than the gap without.", "The magnetic orders were compared without spin–orbit coupling, which is strong on Re, and can change which is lowest.", "r²SCAN+rVV10 can choose the wrong magnetic order, or give one to a crystal that really has none."], "caution": "Some of these results are doubtful; see the notes after them.", "values": {"electron_mass_mₑ": 3.5, "electron_masses_by_direction_mₑ": {"in the ab plane": 2.3, "along c": "over 50"}, "electron_density_of_states_mass_mₑ": 3.9, "effective_density_of_conduction_states_at_300_K_per_cm3": 1.9e+20, "distance_to_the_next_conduction_band_of_its_spin_eV": 0.05, "hole_mass_mₑ": 4.9, "hole_masses_by_direction_mₑ": {"in the ab plane": 3.7, "along c": 13}, "hole_density_of_states_mass_mₑ": 4.3, "effective_density_of_valence_states_at_300_K_per_cm3": 2.2e+20, "distance_to_the_next_valence_band_of_its_spin_eV": 0.01}, "structure": {"cell": {"a": 6.9, "c": 36.274}, "sites": [["Re", "3a", 0, 0, 0], ["Re", "6c", 0, 0, 0.0946], ["C", "18f", 0.0132, 0.2379, 0.8769], ["O", "18f", 0.0248, 0.3882, 0.8612], ["I", "18f", 0.0035, 0.3195, 0.0448]], "relaxed_in": "r²SCAN+rVV10", "starting_structure": "a measured one from the Crystallography Open Database"}, "ground_state": {"method": "r²SCAN+rVV10", "program": "dft", "energy_above_hull_meV_per_atom": 185, "magnetic_order": "antiferromagnetic"}, "notes_on_the_results": {"notes": ["Electrons: 2.34 mₑ in the ab plane and over 1800 along c, with a harmonic mean of 3.51. Their density-of-states mass, with all bands and valleys, is 3.87 mₑ. At the edge's own wavevector, the next band of its spin lies 0.16 eV higher. Among the states within 0.1 eV of the edge, that vertical distance falls to about 0.05 eV.", "The gap of these bands, 1.02 eV, is well under HSE06's, 1.72, so their edges may be other states than the real ones, or have other shapes.", "The magnetic cell is twice as large as the crystal's primitive cell. That folds the bands, so the next band can be the same one, brought from another wavevector.", "The remaining notes are on the crystal's structure and ground state.", "A non-collinear magnetic order, of which none was calculated, is likely to be lower.", "The ground state's band edges weren't searched for again with spin–orbit coupling, so its gap with that may be too wide."], "on_the_method": {"known_error": "We have no test on magnets or on crystals of molecules or on bands as narrow as its electrons' and holes', whose masses depend strongly on the functional, and whose real carriers often hop as small polarons."}}, "run_times": {"this_property": ["r²SCAN+rVV10 single point with band energies, 5 runs (42 atoms, 50 k-points, spin-polarised): from 2.4 min (bands at 28 k-points) to 12 min (bands at 320 k-points) on 16 vCPUs, summing to 33 min.", "BoltzTraP2, band interpolation and Boltzmann transport (42 atoms, 28 bands, 377 irreducible k-points): 5 s on 4 vCPUs (AMD EPYC).", "Together these used 8.7 vCPU-hours."]}}